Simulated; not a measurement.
{"formula": "SrTeO3", "space_group": "P2_1/c", "property": "surface energy and band edges", "of": {"face": "(1 0 -1)", "termination": "O, with O at 0.22 Å and O at 0.92 Å beneath it as cut"}, "method": {"name": "r²SCAN on a slab, with HSE06 for the band edges that are marked so", "program": "dft", "known_error": "In our tests on ten faces, ionisation energies were on average 0.4 eV off in HSE06 and 0.8 in r²SCAN, and up to 1.1 and 1.7 too low (MgO), and seven faces' affinities 0.3 and 0.4 eV off on average, and up to 0.9 and 1.2; the surface energy is untested."}, "notes": ["The band edges are the crystal's own, and leave out the face's states in the gap.", "The cut breaks 7.7 Sr–O (2.57 to 2.59 Å) and 3.9 Sr–Te (3.51 Å) bonds per nm², for the two new faces together.", "The slab is bare and stoichiometric. A learned potential (PET-OMat) chose its cut and starting positions, from which r²SCAN relaxed it, with its middle held. A reconstruction may have been missed.", "The values leave out spin–orbit coupling.", "The remaining notes are on the crystal's structure and ground state.", "The gap in r²SCAN is typically 20 to 30% too narrow, by our tests."], "values": {"surface_energy_J_per_m2": 0.41, "ionisation_energy_eV": 6.47, "electron_affinity_eV": 2.34, "ionisation_energy_hse06_eV": 7.05, "electron_affinity_hse06_eV": 2.06, "gap_at_face_eV": 3.76, "filled_surface_states_above_valence_top_eV": 0.37, "tensile_surface_stress_averaged_over_directions_N_per_m": 0.3, "outer_atoms_move_out_from_slab_middle_A": {"O": -0.11}}, "structure": {"cell": {"a": 6.796, "b": 7.238, "c": 8.716, "beta": 126.73}, "sites": [["Sr", "4e", 0.139, 0.1286, 0.3695], ["Te", "4e", 0.372, 0.6689, 0.6048], ["O", "4e", 0.0881, 0.6839, 0.9799], ["O", "4e", 0.2221, 0.0297, 0.9368], ["O", "4e", 0.394, 0.5899, 0.8189]], "relaxed_in": "r²SCAN", "starting_structure": "a calculated one from the Materials Project", "slab": {"atoms": 60, "thickness_A": 19.9, "surface_cell": {"a": 7.24, "b": 7.16, "gamma": 90.0}}}, "ground_state": {"method": "r²SCAN", "program": "dft", "energy_above_hull_meV_per_atom": 0, "magnetic_order": "none"}, "run_times": {"this_property": ["The learned potential PET-OMat, first guess at the structure, which DFT may not use (20 atoms): 11 s on 4 vCPUs (AMD EPYC).", "The learned potential PET-OMat, screening and relaxations of candidate slabs, 3 runs (at most 128 atoms): from 1.9 min (1 face) to 7.5 min (14 faces) on 16 vCPUs (AMD EPYC), summing to 12 min.", "r²SCAN relaxation in a fixed cell, 6 runs (cell with vacuum): from 19 s (40 atoms, 6 k-points, 5 steps) to 40 s (60 atoms, 9 k-points, 7 steps) on 16 vCPUs (AMD EPYC), summing to 3.3 min.", "r²SCAN single point, 6 runs (9 k-points, cell with vacuum): from 15 s (40 atoms) to 28 s (60 atoms) on 16 vCPUs (AMD EPYC), summing to 2.0 min.", "r²SCAN single point, 6 runs: from 13 s (20 atoms, 36 k-points) to 34 s (40 atoms, 4 k-points, cell with vacuum) on 4 vCPUs (AMD EPYC), summing to 2.2 min.", "r²SCAN single point with band energies, 3 runs (60 atoms, 9 k-points, cell with vacuum): from 42 s to 66 s (both of those: bands at 16 k-points) on 16 vCPUs (AMD EPYC), summing to 2.6 min.", "r²SCAN single point with band energies, 2 runs (20 atoms, bands at 1 k-point): 10 s (20 k-points) and 11 s (3×3×3 k-mesh) on 4 vCPUs (AMD EPYC).", "HSE06 single point with band energies (20 atoms, 20 k-points, bands at 4 k-points): 20 s on 16 vCPUs (AMD EPYC).", "HSE06 single point, 3 runs (40 atoms, 4 k-points, cell with vacuum): 31 to 74 s each on 16 vCPUs (AMD EPYC), summing to 2.5 min.", "Together these used 6.2 vCPU-hours.", "These runs were for 3 cuts of its faces together."]}}